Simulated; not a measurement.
{"formula": "LaAu6Ga4", "space_group": "P-6m2", "property": "electric field gradients and quadrupole couplings", "method": {"name": "r²SCAN", "program": "dft", "known_error": "These runs use's own PAW data, which differ from the ground state's."}, "notes": ["The gradients are for atoms at rest. Vzz is the tensor's principal value of largest size. A coupling is the size of eQVzz/h, for the isotope's tabulated quadrupole moment Q (Stone, IAEA, INDC(NDS)-0833, 2021). A site's number counts its element's sites in the structure's order.", "Spin–orbit coupling is left out, which can move the gradients at and beside Au. In our tests it moved some heavy elements' by next to nothing, and Bi's in Bi₂Se₃ by over half."], "caution": "Some of these results are doubtful; see the notes after them.", "structure": {"cell": {"a": 7.422, "c": 4.309}, "sites": [["La", "1a", 0, 0, 0], ["Au", "3j", 0.5359, 0.4641, 0], ["Au", "3k", 0.1972, 0.8028, 0.5], ["Ga", "1c", "1/3", "2/3", 0], ["Ga", "3k", 0.7998, 0.2002, 0.5]], "relaxed_in": "r²SCAN", "starting_structure": "a calculated one from the Alexandria database"}, "values": {"sites": {"La": {"Vzz_1e21_V_per_m2": -5.71, "asymmetry": 0.0, "isotope": "139La", "quadrupole_coupling_size_MHz": 28.4, "highest_NQR_line_MHz": 6.1}, "Au1": {"Vzz_1e21_V_per_m2": 5.34, "asymmetry": 0.3, "Vzz_axis": "along c", "isotope": "197Au", "quadrupole_coupling_size_MHz": 70.6, "highest_NQR_line_MHz": 35.8}, "Au2": {"Vzz_1e21_V_per_m2": -11.2, "asymmetry": 0.29, "Vzz_axis": "at right angles to c", "isotope": "197Au", "quadrupole_coupling_size_MHz": 148, "highest_NQR_line_MHz": 75.2}, "Ga1": {"Vzz_1e21_V_per_m2": null}, "Ga2": {"Vzz_1e21_V_per_m2": -2.49, "asymmetry": 0.93, "isotope": "69Ga", "quadrupole_coupling_size_MHz": 10.3, "highest_NQR_line_MHz": 5.85}}}, "ground_state": {"method": "r²SCAN", "program": "dft", "energy_above_hull_meV_per_atom": 9, "magnetic_order": "none"}, "notes_on_the_results": {"notes": ["In 10²¹ V/m², Vzz comes out as −0.01 (asymmetry 0.00) at Ga1. That isn't given as a value, since it changes much with the k-points.", "At Au2, a coarser mesh of k-points changes the gradient by 7%.", "By Löwdin's projections in the DFT code, Au1's d orbitals hold 9.62 electrons, and dxy + dx²−y² − (dxz + dyz)/2 − dz² is +0.03, with z along the axis of Vzz; Au2's d orbitals hold 9.62 electrons, and dxy + dx²−y² − (dxz + dyz)/2 − dz² is +0.03, with z along the axis of Vzz. These counts move charge from anions to cations, so they compare only between sites with like neighbours, and to about 0.03 electron. A positive imbalance makes Vzz more positive, but uneven p orbitals, which aren't counted, often outweigh it.", "The gradient at Au1 and Au2 is less sure than the known error says. Those of linear gold(I) were 11 to 38% too small, and those of square-planar gold(III) up to 1.9 mm/s off, most of all where the measured one is near zero.", "At La and Ga2, a coarser mesh of k-points may change the gradient by up to a quarter, or by 0.04 × 10²¹ V/m² where it is small.", "Where the asymmetry is near 1, Vzz's sign and axis say little."]}, "run_times": {"this_property": ["r²SCAN single point with electric field gradients (11 atoms, 1,215 k-points): 40 s on 4 vCPUs (Intel Xeon).", "r²SCAN single point with electric field gradients on a coarser k-mesh as a check (11 atoms, 588 k-points): 2.0 min on 4 vCPUs (Intel Xeon).", "r²SCAN single point (11 atoms, 588 k-points): 52 s on 4 vCPUs (AMD EPYC).", "Together these used 14 vCPU-minutes."]}}